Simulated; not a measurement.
{"formula": "Rb3HgMn2Cl9", "space_group": "P-3m1", "property": "band gap", "method": {"name": "HSE06, without phonons or spin–orbit coupling, but for the values that name the coupling", "program": "dft", "known_error": "We have no test on such magnets, and in our tests on 44 magnetic insulators of 3d metals HSE06 missed the measured gap by 0.7 eV on average."}, "notes": ["Excitations within a partly filled d shell can absorb light far below this gap.", "That is with the moments along c, and is only an estimate, since a magnet's band edges may be other states in the two methods.", "The remaining notes are on the crystal's structure and ground state.", "r²SCAN+U+rVV10 can choose the wrong magnetic order, or give one to a crystal that really has none."], "values": {"band_gap_eV": 2.8, "gap_type": "indirect", "valence_top_at": "K", "conduction_bottom_at": "Γ", "least_direct_gap_eV": 2.85, "least_direct_gap_at": "Γ", "band_gap_with_spin_orbit_eV": 2.78, "sizes_of_the_largest_moments_within_atomic_spheres_μB": {"Mn": 4.45}}, "structure": {"cell": {"a": 7.213, "c": 8.847}, "sites": [["Rb", "1a", 0, 0, 0], ["Rb", "2d", "1/3", "2/3", 0.3351], ["Hg", "1b", 0, 0, 0.5], ["Mn", "2d", "1/3", "2/3", 0.8402], ["Cl", "3e", 0.5, 0, 0], ["Cl", "6i", 0.1711, 0.8289, 0.6738]], "relaxed_in": "r²SCAN+U+rVV10 (U = 1.7 eV on Mn)", "starting_structure": "a calculated one from the Alexandria database"}, "ground_state": {"method": "r²SCAN+U+rVV10", "program": "dft", "energy_above_hull_meV_per_atom": 16, "band_gap_eV": 2.06, "band_gap_with_spin_orbit_eV": 2.04, "magnetic_order": "antiferromagnetic"}, "notes_on_the_results": {"notes": ["The gap with spin–orbit coupling is HSE06's, less the 0.02 eV that the coupling takes from the gap in r²SCAN+U+rVV10 on this structure."]}, "run_times": {"this_property": ["HSE06 single point with band energies (15 atoms, 18 k-points, bands at 2 k-points, spin-polarised): 58 s on 16 vCPUs (Intel Xeon)."]}}